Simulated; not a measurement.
{"formula": "TlCeCdBr6", "space_group": "P-31c", "property": "orbital make-up of the electronic states", "method": {"name": "r²SCAN+U (U = 1 eV on Ce), with Löwdin's projections of the states", "program": "dft", "known_error": "We haven't tested it with a U on an f shell, and without a U another choice of orbitals often changes a share by 10 to 60% of itself, and typically moves a centre by 0.1 eV, or by 0.3 for an early metal's d and 0.7 for a metal's p."}, "notes": ["The DFT code projects the states on free atoms' orbitals, made orthogonal by Löwdin's method, and our own script averages over energy, so counts and shares are approximate.", "A shell's centre is the mean energy of the middle 80% of its filled states, over all its element's atoms, and its marks are the means around their 10% and 90% points. Its count includes its share of the bonds, so a formally empty shell has one too.", "In our tests against measurement (in arXiv:1505.05245 and arXiv:2007.11150), r²SCAN put the d states of Zn and Cd 1.6 to 3.2 eV too high.", "Energies are from the valence-band top, and states are counted down to −12 eV, or −17 for Tl 6s, Tl 6p, Ce 5d, Cd 4d and Br 4p. A shell may have gaps between its marks, so its centre is a mean and needn't be a level. Weight in a distant band can pull a mark far out, and the centre too.", "The U lowers the filled states of the shell that it acts on and raises the empty ones, so these figures depend on its size.", "The shares of the highest filled and the lowest empty state are means over any states that are degenerate with them. Those within 0.3 eV can differ, since a flatter band nearby can outweigh that state.", "The rest of the states lies in shells that aren't named, such as most elements' outer s, or in no orbital, as between the atoms. Most metals' empty p shells aren't projected on, so their neighbours' counts and shares take in part of that weight.", "The d shell of Ce is wide enough to take in part of the neighbours' states, so its weight in the filled states can be too high.", "These states are calculated without spin–orbit coupling, which would split Br 4p, Ce 4f and Tl 6p.", "The remaining notes are on the crystal's structure and ground state.", "In our tests on UO₂, CeO₂ and CeF₃, the gap in r²SCAN+U was about 1 to 3 eV too narrow (against the measured gaps in Chen and Kaltsoyannis, J. Phys. Chem. C 126, 11426, 2022; Lukens et al., Chemical Science, 2023; and Itoh et al., Journal of Luminescence, 2009).", "r²SCAN+U can choose the wrong magnetic order, or give one to a crystal that really has none."], "caution": "The crystal's structure or ground state is in some doubt; see the notes after the results.", "values": {"filled_shells": {"Tl 6s": {"electrons_per_atom": 2.0, "centre_eV": -4.01, "lower_mark_eV": -5.0, "upper_mark_eV": -1.1}, "Tl 6p": {"electrons_per_atom": 0.7, "centre_eV": null, "lower_mark_eV": null, "upper_mark_eV": -1.8}, "Ce 5d": {"electrons_per_atom": 1.6, "centre_eV": null, "lower_mark_eV": null, "upper_mark_eV": -1.8}, "Ce 4f": {"electrons_per_atom": 1.2, "centre_eV": -0.12, "lower_mark_eV": -1.7, "upper_mark_eV": 0.0}, "Cd 4d": {"electrons_per_atom": 10.0, "centre_eV": -8.07, "lower_mark_eV": -8.1, "upper_mark_eV": -8.0}, "Br 4p": {"electrons_per_atom": 5.5, "centre_eV": -2.24, "lower_mark_eV": -3.6, "upper_mark_eV": -1.4}}, "shares_within_0.3_eV_of_the_valence_band_top_percent": {"Ce 4f": 100}, "shares_within_0.3_eV_of_the_conduction_band_bottom_percent": {"Ce 4f": 96, "Br 4p": 3, "the rest": 1}, "shares_of_the_highest_filled_state_percent": {"Ce 4f": 100}, "shares_of_the_lowest_empty_state_percent": {"Ce 4f": 95, "Br 4p": 2, "Ce 5d": 1, "the rest": 2}, "other_spins_edge_below_the_valence_band_top_eV": 0.81, "other_spins_edge_above_the_conduction_band_bottom_eV": 0.54, "top_and_bottom_have_opposite_spins": false}, "structure": {"cell": {"a": 7.378, "c": 14.295}, "sites": [["Tl", "2b", 0, 0, 0], ["Ce", "2c", "1/3", "2/3", 0.25], ["Cd", "2d", "2/3", "1/3", 0.25], ["Br", "12i", 0.0141, 0.3739, 0.6351]], "relaxed_in": "r²SCAN+U (U = 1 eV on Ce)", "starting_structure": "a calculated one from the Alexandria database"}, "ground_state": {"method": "r²SCAN+U", "program": "dft", "energy_above_hull_meV_per_atom": 41, "magnetic_order": "ferromagnetic", "kind_of_order_is_decided_in_this_method": false}, "notes_on_the_results": {"notes": ["Part of Tl 6p lies far down, among the s bands, which pull its lower mark down to −14.5 eV, and can pull its centre too, which comes out at −4.66 eV, so neither is given as a value.", "Part of Ce 5d lies far down, among the s bands, which pull its lower mark down to −14.1 eV, and can pull its centre too, which comes out at −3.87 eV, so neither is given as a value.", "The remaining notes are on the crystal's structure and ground state.", "The magnetic order is undecided, since the lowest states are too close to rank with confidence. The spins lie 7.4 Å or more apart and hardly couple, so they would be paramagnetic at all but the lowest temperatures.", "The electrons with a U may settle in several states, and this is the lowest that a search found in this cell."]}, "run_times": {"this_property": ["r²SCAN+U single point with density of states (18 atoms, 48 k-points, 324-point k-mesh for the density of states, spin-polarised): 75 s on 16 vCPUs (Intel Xeon)."]}}